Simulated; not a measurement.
{"formula": "V3Ir5", "space_group": "Cmmm", "property": "electric field gradients and quadrupole couplings", "method": {"name": "r²SCAN", "program": "dft", "known_error": "These runs use the DFT code's usual PAW data, as the ground state did."}, "notes": ["The gradients are for atoms at rest. Vzz is the tensor's principal value of largest size. A coupling is the size of eQVzz/h, for the isotope's tabulated quadrupole moment Q (Stone, IAEA, INDC(NDS)-0833, 2021). A site's number counts its element's sites in the structure's order.", "Spin–orbit coupling is left out, which can move the gradients at and beside Ir. In our tests it moved some heavy elements' by next to nothing, and Bi's in Bi₂Se₃ by over half.", "The gradients are those of the magnetic state, whose order, uneven filling of the orbitals or slight distortion can give a site a gradient or an asymmetry that the structure's symmetry forbids. Where it makes a site's atoms differ, the largest is given. An NQR line leaves out the hyperfine field of that order, which would split it.", "The remaining notes are on the crystal's structure and ground state.", "r²SCAN can give a metal moments that are too large, or that the real one lacks, and can choose the wrong order."], "caution": "Some of these results are doubtful; see the notes after them.", "values": {"sites": {"V1": {"Vzz_1e21_V_per_m2": -1.21, "asymmetry": 0.19, "isotope": "51V", "quadrupole_coupling_size_MHz": 1.52, "highest_NQR_line_MHz": 0.324}, "V2": {"Vzz_1e21_V_per_m2": -0.14, "asymmetry": 0.79, "isotope": "51V", "quadrupole_coupling_size_MHz": 0.176, "highest_NQR_line_MHz": 0.035}, "Ir1": {"Vzz_1e21_V_per_m2": 8.03, "asymmetry": 0.23, "Vzz_axis": "along c", "isotope": "191Ir", "quadrupole_coupling_size_MHz": 158, "highest_NQR_line_MHz": 80.0}, "Ir2": {"Vzz_1e21_V_per_m2": 3.31, "asymmetry": 0.81, "Vzz_axis": "at 46° to its shortest bond (to V)", "isotope": "191Ir", "quadrupole_coupling_size_MHz": 65.2, "highest_NQR_line_MHz": 36.0}, "Ir3": {"Vzz_1e21_V_per_m2": 4.14, "asymmetry": 0.24, "Vzz_axis": "along a", "isotope": "191Ir", "quadrupole_coupling_size_MHz": 81.7, "highest_NQR_line_MHz": 41.2}}}, "structure": {"cell": {"a": 7.45, "b": 7.731, "c": 3.835}, "sites": [["V", "2a", 0, 0, 0], ["V", "4j", 0, 0.262, 0.5], ["Ir", "2b", 0.5, 0, 0], ["Ir", "4e", 0.25, 0.25, 0], ["Ir", "4h", 0.2405, 0, 0.5]], "relaxed_in": "r²SCAN", "starting_structure": "a calculated one from the Alexandria database"}, "ground_state": {"method": "r²SCAN", "program": "dft", "energy_above_hull_meV_per_atom": 43, "magnetic_order": "antiferromagnetic", "kind_of_order_is_decided_in_this_method": false}, "notes_on_the_results": {"notes": ["At Ir2, a coarser mesh of k-points changes the gradient by 7%.", "By Löwdin's projections in the DFT code, Ir1's d orbitals hold 7.89 electrons, and dxy + dx²−y² − (dxz + dyz)/2 − dz² is −0.01, with z along the axis of Vzz; Ir2's d orbitals hold 7.92 electrons, and dxy + dx²−y² − (dxz + dyz)/2 − dz² is −0.05, with z along the axis of Vzz; Ir3's d orbitals hold 7.92 electrons, and dxy + dx²−y² − (dxz + dyz)/2 − dz² is −0.03, with z along the axis of Vzz. These counts move charge from anions to cations, so they compare only between sites with like neighbours, and to about 0.03 electron. A positive imbalance makes Vzz more positive, but uneven p orbitals, which aren't counted, often outweigh it.", "The gradient at Ir1, Ir2 and Ir3 is less sure than the known error says.", "At V1 and V2, a coarser mesh of k-points may change the gradient by up to a quarter, or by 0.04 × 10²¹ V/m² where it is small.", "Where the asymmetry is near 1, Vzz's sign and axis say little.", "The remaining notes are on the crystal's structure and ground state.", "Another structure of this formula, one built by analogy with a form of V₃Rh₅, in space group Amm2, lies 16 meV per atom below the crystal.", "The magnetic order is undecided, since the lowest states are too close to rank with confidence."]}, "run_times": {"this_property": ["r²SCAN single point with electric field gradients (16 atoms, 882 k-points, spin-polarised): 1.8 min on 16 vCPUs (Intel Xeon).", "r²SCAN single point with electric field gradients on a coarser k-mesh as a check (16 atoms, 400 k-points, spin-polarised): 61 s on 16 vCPUs (Intel Xeon).", "r²SCAN single point (16 atoms, 400 k-points, spin-polarised): 30 s on 16 vCPUs (AMD EPYC).", "Together these used 54 vCPU-minutes."]}}